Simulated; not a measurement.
{"formula": "Fe3Al", "space_group": "P6_3/mmc", "property": "orbital make-up of the electronic states", "method": {"name": "r²SCAN, with Löwdin's projections of the states", "program": "our DFT code", "known_error": "In our tests on 61 crystals, our DFT code and VASP agreed within 0.05 eV on a centre and 1 point on a share nine times in ten, but another choice of orbitals often changes a share by 10 to 60% of itself, and typically moves a centre by 0.1 eV, or by 0.3 for an early metal's d and 0.7 for a metal's p."}, "notes": ["Our DFT code projects the states on free atoms' orbitals, made orthogonal by Löwdin's method, and our own script averages over energy, so counts and shares are approximate.", "A shell's centre is the mean energy of the middle 80% of its filled states, over all its element's atoms, and its marks are the means around their 10% and 90% points. Its count includes its share of the bonds, so a formally empty shell has one too.", "Energies are from the Fermi level, and states are counted down to −12 eV, or −17 for Al 3p. A shell may have gaps between its marks, so its centre is a mean and needn't be a level. Weight in a distant band can pull a mark far out, and the centre too.", "Densities of states are of both spins, and are converged to about 5%, except beside narrow peaks and in dips. Those at the Fermi level are averaged over about 0.1 eV, so beside a steep edge they take in its tail.", "The rest of the states lies in shells that aren't named, such as most elements' outer s, or in no orbital, as between the atoms. Most metals' empty p shells aren't projected on, so their neighbours' counts and shares take in part of that weight.", "The remaining notes are on the crystal's structure and ground state.", "r²SCAN puts the magnetic metals Cr, Fe and Co too low in energy beside many of their compounds, so one that has been made can seem unstable, most of all where that element is among its competing phases.", "r²SCAN can give a metal moments that are too large, or that the real one lacks, and can choose the wrong order."], "caution": "The crystal's structure or ground state is in some doubt; see the notes after the results.", "values": {"filled_shells": {"Fe 3d": {"electrons_per_atom": 6.8, "centre_eV": -2.66, "lower_mark_eV": -4.6, "upper_mark_eV": -0.8}, "Al 3p": {"electrons_per_atom": 2.7, "centre_eV": -3.72, "lower_mark_eV": -6.9, "upper_mark_eV": -1.0}}, "states_at_the_fermi_level_per_eV_per_atom": 0.46, "mean_states_per_eV_per_atom_in_ranges_from_the_fermi_level": {"−1.5 to 0 eV": 0.85, "−0.3 to 0 eV": 0.61, "0 to 0.3 eV": 0.54, "0 to 1.5 eV": 0.7}, "shares_at_the_fermi_level_percent": {"Fe 3d": 75, "Al 3p": 16, "the rest": 10}, "states_at_the_fermi_level_per_eV_per_atom_of_its_element": {"Fe 3d": 0.46, "Al 3p": 0.29}}, "structure": {"cell": {"a": 5.172, "c": 4.23}, "sites": [["Fe", "6h", 0.841, 0.682, 0.25], ["Al", "2c", "1/3", "2/3", 0.25]], "relaxed_in": "r²SCAN", "starting_structure": "a calculated one from the Open Quantum Materials Database"}, "ground_state": {"method": "r²SCAN", "program": "our DFT code", "energy_above_hull_meV_per_atom": 50, "magnetic_order": "ferromagnetic"}, "notes_on_the_results": {"notes": ["Within 1.5 eV of the Fermi level the density of states, per eV and atom and averaged over about 0.1 eV, is highest (1.28) at the lower end of that range. Within 1.5 eV of the Fermi level it is lowest (0.46) at the Fermi level.", "The remaining notes are on the crystal's structure and ground state.", "The crystal lies 50 meV per atom above another structure of this formula, one from our own calculations in space group R-3m."]}, "run_times": {"this_property": ["Our DFT code, r²SCAN single point with density of states (8 atoms, 576 k-points, 3,600-point k-mesh for the density of states, spin-polarised): 23 s on 16 vCPUs (AMD EPYC)."]}}